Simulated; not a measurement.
{"formula": "Rb2MnSiS4", "space_group": "Fddd", "property": "refractive index and optical absorption", "method": {"name": "r²SCAN+rVV10 by independent particles, moved to HSE06's gap, without excitons, local fields, phonons or spin–orbit coupling", "program": "dft", "known_error": "We have no test on magnets, and in our tests on 54 other crystals with direct gaps over 1.2 eV, it missed the refractive index measured below the gap by 3% on average."}, "notes": ["In a magnet one shift for all transitions is crude, and those within an ion's own shell, which colour many such crystals, are missing.", "The onsets share the error of HSE06's gap. We have no test on such salts of divalent manganese, and in our tests on ten ionic halides without moments, to which it gave 4 to 6 eV, HSE06 was 1.1 to 2.6 eV narrower than the measured band gap.", "The remaining notes are on the crystal's structure and ground state.", "Without a U, the gap in r²SCAN+rVV10 of a compound with moments on an open d shell can be several times too narrow.", "r²SCAN+rVV10 can choose the wrong magnetic order, or give one to a crystal that really has none."], "caution": "Some of these results are doubtful; see the notes after them.", "values": {"refractive_index_at_long_wavelengths": 1.92, "electronic_permittivity": 3.68, "refractive_index_at_589_nm": 1.97, "refractive_index_at_589_nm_by_polarisation": {"along a": 2.05, "along b": 1.93, "along c": 1.92}, "birefringence_at_long_wavelengths": 0.11, "birefringence_at_589_nm": 0.125, "abbe_number": 27, "onset_of_direct_absorption_at_1_per_μm_eV": 4.14, "onset_above_band_gap_eV": 0.09, "onset_of_direct_absorption_at_10_per_μm_eV": 4.98, "direct_absorption_at_589_nm_per_μm": 0, "efficiency_of_an_ideal_solar_cell_0.5_μm_thick_by_direct_absorption_percent": 0.0}, "structure": {"origin_choice": 2, "cell": {"a": 5.865, "b": 13.186, "c": 22.777}, "sites": [["Rb", "16g", 0.125, 0.125, 0.4447], ["Mn", "8a", 0.125, 0.125, 0.125], ["Si", "8b", 0.125, 0.125, 0.625], ["S", "32h", 0.0901, 0.2821, 0.9284]], "relaxed_in": "r²SCAN+rVV10", "starting_structure": "a calculated one, made by putting other elements into a structure from the Materials Project or the Crystallography Open Database and relaxing it with the learned potential PET-OMat"}, "ground_state": {"method": "r²SCAN+rVV10", "program": "dft", "energy_above_hull_meV_per_atom": 1, "magnetic_order": "antiferromagnetic"}, "notes_on_the_results": {"notes": ["Every transition is moved up by 1.19 eV, which makes the least direct gap 4.05 eV, as in HSE06. That is also its band gap.", "The transition across r²SCAN+rVV10's least direct gap is weak: its Kane energy 2|p|²/m is 0.03 eV, as a mean over polarisations (0.01 along a, 0.07 along b and 0.01 along c). Several states lie at each end, and the Kane energy is summed over those at one end. The first transition at that point whose mean Kane energy is 1 eV or more lies 0.95 eV higher.", "Some polarisation reaches 1 per μm at 4.10 eV, but from 4.29 to 4.47 eV none does, and only at 4.50 eV do they all. By axis, it is first reached at 4.49 eV along a, 4.11 eV along b and 4.10 eV along c. In between, the strongest absorption falls back to 0.11 per μm, at 4.42 eV.", "Up to 11 eV, the mean ε₂, smoothed by 0.1 eV, has peaks of 1.6 at 5.1 eV, 5.3 at 7.4 eV and 6.2 at 9.4 eV.", "The order of its spins splits polarisations that the given structure makes alike, so the spread of the onsets is unsure, and the birefringence may owe something to that order.", "A weaker band lies below the main absorption, and the onset at 1 per μm may be either's."]}, "run_times": {"this_property": ["HSE06 single point with band energies (32 atoms, 6 k-points, bands at 8 k-points, spin-polarised): 2.0 min on 32 vCPUs (Intel Xeon).", "r²SCAN+rVV10 single point with independent-particle optics (32 atoms, 60 k-points, 298 bands, k·p interpolation between the k-points, spin-polarised): 2.6 min on 16 vCPUs (AMD EPYC).", "r²SCAN+rVV10 single point with independent-particle optics (32 atoms, 60 k-points, 1 k-point for the optics, 87 empty bands, spin-polarised): 61 s on 16 vCPUs (AMD EPYC).", "Together these used 2.1 vCPU-hours."]}}